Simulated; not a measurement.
{"formula": "Sc6BiAs2P3", "space_group": "C2/m", "property": "orbital make-up of the electronic states", "method": {"name": "r²SCAN, with Löwdin's projections of the states", "program": "our DFT code", "known_error": "In our tests on 61 crystals, our DFT code and VASP agreed within 0.05 eV on a centre and 1 point on a share nine times in ten, but another choice of orbitals often changes a share by 10 to 60% of itself, and typically moves a centre by 0.1 eV, or by 0.3 for an early metal's d and 0.7 for a metal's p."}, "notes": ["Our DFT code projects the states on free atoms' orbitals, made orthogonal by Löwdin's method, and our own script averages over energy, so counts and shares are approximate.", "A shell's centre is the mean energy of the middle 80% of its filled states, over all its element's atoms, and its marks are the means around their 10% and 90% points. Its count includes its share of the bonds, so a formally empty shell has one too.", "Energies are from the Fermi level, and states are counted down to −17 eV. A shell may have gaps between its marks, so its centre is a mean and needn't be a level. Weight in a distant band can pull a mark far out, and the centre too.", "Densities of states are of both spins, and are converged to about 5%, except beside narrow peaks and in dips. Those at the Fermi level are averaged over about 0.1 eV, so beside a steep edge they take in its tail.", "The rest of the states lies in shells that aren't named, such as most elements' outer s, or in no orbital, as between the atoms. Most metals' empty p shells aren't projected on, so their neighbours' counts and shares take in part of that weight.", "The d shell of Sc is wide enough to take in part of the neighbours' states, so its weight in the filled states and at the Fermi level can be too high.", "These states are calculated without spin–orbit coupling, which would split Bi 6p."], "values": {"filled_shells": {"Sc 3d": {"electrons_per_atom": 1.8, "centre_eV": null, "lower_mark_eV": null, "upper_mark_eV": -0.9}, "Bi 6s": {"electrons_per_atom": 1.6, "centre_eV": -10.92, "lower_mark_eV": -11.7, "upper_mark_eV": -9.4}, "Bi 6p": {"electrons_per_atom": 3.8, "centre_eV": -2.28, "lower_mark_eV": -4.2, "upper_mark_eV": -0.8}, "As 4s": {"electrons_per_atom": 1.6, "centre_eV": -10.64, "lower_mark_eV": -11.3, "upper_mark_eV": -9.6}, "As 4p": {"electrons_per_atom": 4.1, "centre_eV": -2.56, "lower_mark_eV": -4.1, "upper_mark_eV": -1.2}, "P 3p": {"electrons_per_atom": 4.1, "centre_eV": -2.87, "lower_mark_eV": -4.3, "upper_mark_eV": -1.6}}, "states_at_the_fermi_level_per_eV_per_atom": 0.14, "mean_states_per_eV_per_atom_in_ranges_from_the_fermi_level": {"−1.5 to 0 eV": 0.33, "−0.3 to 0 eV": 0.14, "0 to 0.3 eV": 0.15, "0 to 1.5 eV": 0.35}, "shares_at_the_fermi_level_percent": {"Sc 3d": 63, "Bi 6p": 11, "P 3p": 11, "As 4p": 10, "the rest": 4}, "states_at_the_fermi_level_per_eV_per_atom_of_its_element": {"Sc 3d": 0.18, "Bi 6s": 0.001, "Bi 6p": 0.2, "As 4s": 0.001, "As 4p": 0.085, "P 3p": 0.065}}, "structure": {"cell": {"a": 16.929, "b": 3.854, "c": 7.806, "beta": 103.59}, "sites": [["Sc", "4i", 0.167, 0, 0.5874], ["Sc", "4i", 0.1764, 0, 0.0847], ["Sc", "4i", 0.4987, 0, 0.2742], ["Bi", "2a", 0, 0, 0], ["As", "4i", 0.3329, 0, 0.6657], ["P", "2c", 0, 0, 0.5], ["P", "4i", 0.3346, 0, 0.1683]], "relaxed_in": "r²SCAN", "starting_structure": "a calculated one from the Alexandria database"}, "ground_state": {"method": "r²SCAN", "program": "our DFT code", "energy_above_hull_meV_per_atom": 41, "magnetic_order": "none"}, "notes_on_the_results": {"notes": ["Part of Sc 3d lies far down, among the s bands, which pull its lower mark down to −7.4 eV, and can pull its centre too, which comes out at −2.50 eV, so neither is given as a value.", "Within 1.5 eV of the Fermi level the density of states, per eV and atom and averaged over about 0.1 eV, is highest (0.66) at the lower end of that range. Within 1.5 eV of the Fermi level it is lowest (0.13) at −0.05 eV."]}, "run_times": {"this_property": ["Our DFT code, r²SCAN single point with density of states (12 atoms, 500 k-points, 2,916-point k-mesh for the density of states): 2.3 min on 16 vCPUs (Intel Xeon)."]}}